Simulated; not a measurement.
{"step": "cyclo[CH(SiI)CHCHCHCH]* → (Cp)* + SiI*", "abbreviations": {"Cp": "cyclopentadienyl, C5H5"}, "face": "PtSi(011)", "about": "Part of a network of reactions for the thermal atomic layer deposition of PtSi on itself. The slab was cut from the crystal at rev-vdW-DF2's lattice (a = 5.657, b = 3.626, c = 5.967 Å), and is 8.2 Å thick, with its lowest 50% of atoms held and Si outermost. In rev-vdW-DF2 it had the lowest surface energy of 37 endings of 9 low-index faces that aren't polar, each in its smallest cell, at chemical potentials midway between those of the film's equilibria with its two neighbouring solids. In rev-vdW-DF2's tests of this slab with Cl, CO and an adatom, a finer k-mesh than the energies' moved an energy of adsorption by up to 0.02 eV (1.4%), and more held layers by 0.11 eV (9.7%), where the percentages are of those energies' mean size.", "method": "Plane-wave PAW DFT in our DFT code. rev-vdW-DF2 made the structures and vibrations, from starts that learned potentials proposed, and r²SCAN+rVV10, optB88-vdW and RPBE are single points on those structures. optB88-vdW is close kin to rev-vdW-DF2, so their agreement shows little, and RPBE has no dispersion, so it binds large fragments too weakly. A star marks what is adsorbed. Each fragment is alone in its cell on a clean face, where a film that grows is crowded and rough. Energies are electronic, with no zero-point energy unless they say so. The slab is Pt48Si48, with its lowest 48 atoms held, in a cell of 1.58 nm² by 25 Å, with a dipole correction. Its k-mesh is 2×2 shifted for structures and 2×2 shifted for energies, which are extrapolated from a Gaussian smearing of 0.2 eV. Each energy had a search for lower electronic states. rev-vdW-DF2's also tested for a magnet, and the other methods have spin only where it found one. Wavenumbers are with the slab held still, so by the reduced mass the stretch of a bond to one of its atoms is too low, by up to about half where that atom is much the lighter. Reactants and products are each at their lowest found, and apart, from runs that aren't among those timed here. Atoms count as bonded within 1.22 times the sum of their covalent radii plus 0.1 Å, and hollows of different stacking aren't told apart.", "search": "The learned potential PET-MAD began 18 scans and 40 guesses with the bonds half made, and refined the lowest, which it also tried at 24 other places. Another learned potential climbed from 32 copies of the lowest tops. DFT tried 3 of the lowest paths, and a lower one may exist. Moves between sites and conformers are taken to be faster than the step. One calculator jumped between all these structures, which is the likely cause of any warning on its trajectory's energy.", "known_errors": ["Against 15 barriers of small molecules on Ru, Rh, Ir and NiAl, derived from measurements (three are those of functionals that match molecular beams, one of them RPBE), the mean absolute error was 0.41 eV (46% of the mean size) in rev-vdW-DF2, 0.50 (55%) in r²SCAN+rVV10, 0.35 (39%) in optB88-vdW and 0.16 (18%) in RPBE. On average rev-vdW-DF2 put the 7 from the gas 0.56 eV (77%) too low, the 5 splittings on the surface 0.29 eV (31%) too low and the 3 recombinations 0.28 eV (22%) too high. In rev-vdW-DF2, 29 differences between them of over 0.2 eV (0.87 on average) were 58% off, and 86% had the right sign. So rev-vdW-DF2 missed our pass mark (0.2 eV and 25%, with differences under 50% off and 85% right in sign). RPBE met it. Trends between faces are barely tested. No measured case had a halogen, a precursor or a large ligand, or was on Mo or a silicide.", "A random 162 steps were searched again on PET-MAD alone, about three times as hard and from another seed. In rev-vdW-DF2 its top was over 0.1 eV lower (about 14% of a typical barrier) in 24, and that much higher in 11. Only 10 of the lower ones were converged saddles that lead to the products, and those were at most 0.5 eV lower.", "As a test of the program alone, VASP made r²SCAN+rVV10 single points on the same structures for 1099 steps of smaller fragments without spin. Its barriers differed from our DFT code's by a mean 0.004 eV (0.6% of their mean size), and by at most 0.03."], "outcome": "The top is a saddle that was converged on DFT's forces, with a negative curvature along its mode. DFT relaxations from its two sides gave the structures before and after it. Those could stop at 0.05 eV/Å, so either may be a shelf and no true minimum.", "top_above_the_reactants_eV": {"rev-vdW-DF2": 0.68, "r²SCAN+rVV10": 0.82, "optB88-vdW": 0.67, "RPBE": 0.59, "range": "0.23 eV, 33% of their mean size (0.15 eV without RPBE)"}, "reaction_energy_eV": {"rev-vdW-DF2": 0.33, "r²SCAN+rVV10": 0.38, "optB88-vdW": 0.41, "RPBE": 0.2, "range": "0.21 eV, 64% of their mean size (0.08 eV without RPBE)", "signs": "agree"}, "rates": {"about": "By transition-state theory, at kT/h over the highest in free energy of the top and the two sides, with no tunnelling, diffusion or count of equivalent paths. Where two fragments meet, a constant is per site, and is to be multiplied by both coverages. The adsorbate's atoms vibrate harmonically on a rigid slab, with imaginary modes and those under 50 cm⁻¹ raised to that, which understates the entropy of what is loosely bound.", "°C": [200, 300, 400], "forward": {"rev-vdW-DF2_zero_point_change_to_the_top_eV": -0.04, "rev-vdW-DF2_prefactor_over_the_top_at_300_°C_per_s": "3.5e+13", "log10_rate_constant_per_s": {"rev-vdW-DF2": [6.7, 7.9, 8.8], "r²SCAN+rVV10": [5.1, 6.6, 7.7], "optB88-vdW": [6.8, 8.0, 8.9], "RPBE": [7.6, 8.7, 9.5], "range": [2.5, 2.1, 1.8], "range_without_RPBE": [1.7, 1.4, 1.2]}}, "backward": {"rev-vdW-DF2_zero_point_change_to_the_top_eV": -0.01, "rev-vdW-DF2_prefactor_over_the_top_at_300_°C_per_s": "1.7e+13", "log10_rate_constant_per_s": {"rev-vdW-DF2": [9.6, 10.3, 10.7], "r²SCAN+rVV10": [8.6, 9.4, 10.0], "optB88-vdW": [10.6, 11.1, 11.4], "RPBE": [9.2, 9.9, 10.5], "range": [2.0, 1.7, 1.4], "range_without_RPBE": [2.0, 1.7, 1.4]}}}, "in_rev-vdW-DF2": {"apart": {"cyclo[CH(SiI)CHCHCHCH]*": "Si to 1 Pt and 1 Si; C to 1 Si (×2)", "(Cp)*": "C to 1 Si (×2); C to 1 Pt", "SiI*": "Si to 2 Pt and 1 Si"}, "along_the_path": {"before": {"eV_against_the_top_on_the_structures_mesh": -0.67, "parting_Si2–C3_Å": 1.99, "bonded": "Si to 1 Pt and 1 Si; C to 1 Si (×2)"}, "top": {"eV_against_the_top_on_the_structures_mesh": 0.0, "parting_Si2–C3_Å": 3.29, "bonded": "Si to 2 Pt and 1 Si; C to 1 Si (×2)"}, "after": {"eV_against_the_top_on_the_structures_mesh": -0.21, "parting_Si2–C3_Å": 3.87, "bonded": "Si to 2 Pt and 1 Si; C to 1 Si"}}, "at_the_top": {"bonds_to_the_slab_Å": {"Si2–Si(s)": [2.42], "Si2–Pt(s)": [2.45, 2.48], "C9–Si(s)": [1.95], "C11–Si(s)": [2.35]}, "own_bonds_Å": {"I1–Si2": 2.52, "C3–C5": 1.42, "C5–C7": 1.37, "C7–C9": 1.49, "C3–C11": 1.41, "C9–C11": 1.52}, "bader_charge_e": -0.24, "bader_charges_e": {"I1": -0.45, "Si2": 0.78, "C3": -0.04, "C5": -0.02, "C7": -0.04, "C9": -0.58, "C11": -0.2}, "work_function_eV": {"clean": 5.07, "with_it": 4.65}, "d_band_centre_of_the_bonded_atoms_when_clean_eV": -3.4, "largest_move_of_a_slab_atom_Å": 0.34, "wavenumbers_cm-1": "61i 28 32 71 82 94 161 195 248 281 291 367 536 636 732 768 794 800 842 905 917 950 979 1042 1058 1090 1159 1248 1348 1375 1474 2921 3075 3105 3113 3129", "structure_Å": "I1 0.00 0.00 2.91; Si2 -0.45 -1.42 0.88; C3 0.20 -4.10 2.67; H4 0.76 -3.27 3.10; C5 -1.22 -4.19 2.61; H6 -1.91 -3.41 2.92; C7 -1.58 -5.42 2.10; H8 -2.59 -5.77 1.94; C9 -0.36 -6.20 1.77; H10 -0.29 -7.14 2.35; C11 0.78 -5.26 2.10; H12 1.73 -5.66 2.46; Pt(s) -0.74 -0.10 -1.21; Pt(s) 1.24 -2.20 -0.71; Si(s) -2.72 -1.38 0.02; Si(s) -0.38 -6.80 -0.08; Si(s) 1.78 -4.45 0.13"}}, "run_times": ["a search for a fragment's poses with the learned potential PET-MAD (108 atoms): 1,173 s on 16 vCPUs (Intel Xeon).", "a search for a step's saddles with the learned potential PET-MAD (108 atoms): 1,304 s on 16 vCPUs (AMD EPYC).", "rev-vdW-DF2 search for a saddle and its ends in our DFT code, with the learned potential PET-MAD choosing the steps, 2 runs (108 atoms): 1,492 to 1,773 s each on 16 vCPUs (AMD EPYC, Intel Xeon).", "rev-vdW-DF2 relaxation of a slab in our DFT code (96 atoms): 43 s on 16 vCPUs (AMD EPYC).", "rev-vdW-DF2 single point on a slab in our DFT code, with a search for lower electronic states, 3 runs (96 to 108 atoms): 25 to 441 s each on 16 vCPUs (AMD EPYC).", "r²SCAN+rVV10 single point on a slab in our DFT code, with a search for lower electronic states, 2 runs (96 to 108 atoms): 137 to 529 s each on 16 vCPUs (AMD EPYC, Intel Xeon).", "optB88-vdW single point on a slab in our DFT code, with a search for lower electronic states, 2 runs (96 to 108 atoms): 42 to 57 s each on 16 vCPUs (AMD EPYC).", "RPBE single point on a slab in our DFT code, with a search for lower electronic states, 2 runs (96 to 108 atoms): 25 to 70 s each on 16 vCPUs (AMD EPYC).", "searches for saddles and their ends with a learned potential, and not DFT (108 atoms): 29 s on one shared H100.", "rev-vdW-DF2 force constants of an adsorbate by finite differences in our DFT code, 2 runs (108 atoms): 1,012 to 2,326 s each on 16 vCPUs (Intel Xeon)."]}